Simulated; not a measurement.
{"material": "amorphous Zr₀.₆Al₀.₄O₁.₈ on InSb", "family": "amorphous insulators on silicon, germanium and other cubic channels", "design": {"channel": "InSb", "host": "Zr", "guest": "Al", "share": 0.4, "nitrogen": 0}, "what": "one periodic stack of amorphous Zr₀.₆Al₀.₄O₁.₈ and InSb(001), with two interfaces", "formula": "Al26In48Zr39O129Sb40", "method": "A stack is periodic, with two abrupt interfaces on InSb(001), and has no native oxide, interlayer, hydrogen or fixed charge. Both of the channel's faces end in In. The insulator has just enough extra anions to take the electrons of the faces' cut bonds. The insulator was melted and quenched between the faces by the learned potential PET-MAD, with every mass set to 25 u, under restraints that keep the channel whole, its back bonds free of anions, the anions apart and the film unpolarised. Then r²SCAN relaxed it for up to about eight steps at one k-point, with the channel's inner planes held, and lined up the two sides by the potentials at their atoms. The insulator's edges are medians over 6 cells of the glass alone, which PET-MAD quenched and r²SCAN relaxed. They are from PBE0 with 1/ε∞ of exact exchange, in one snapshot of PET-MAD's zero-point and 300 K vibrations. The channel's edges are HSE06's at r²SCAN's lattice, with the valence edge raised as spin–orbit coupling raises r²SCAN's. The code is our DFT code, but for the channel's lattice and spin–orbit shift and the glass's ε∞, which are VASP's.", "check_against_measurements": {"summary": "This method failed its check, against internal photoemission from one group on 12 channels and photoemission from seven groups on silicon. Between channels, a change in the insulator's conduction edge over the channel's valence edge was 0.68 eV off (root mean square), where 0.5 was allowed and predicting no change gives 0.70. A change of insulator was 0.69 eV off for electrons, against 0.64, and 0.87 for holes, against 0.92. Without silica, both were about twice as far off as predicting no change. Against internal photoemission, the conduction edges of insulators other than silica lay 0.5 eV too low on silicon, on average, and 0.5 eV too high on germanium. Barriers for holes were 0.7 eV too high on average, and Al₂O₃'s and HfO₂'s on silicon 0.9 to 2.3 eV too high. Nine of the alloy channels weren't compared, SiGe among them. The channel's gap, which the barrier for electrons subtracts, is unchecked, as are the density, the permittivity and the bonds.", "properties": {}}, "caveats": ["The potential feels no long-range field, and it sets where the ions near the interface end up, and so the interface's dipole. Melting eight pairs again in r²SCAN moved their mean barriers by up to 0.7 eV, and the standard errors leave that out.", "A stack has a gap if r²SCAN gives it over 0.3 eV at its one k-point. The others are averaged in, and the mean is unsound if they are the majority.", "By our own rule, a cell is partly crystallised if its cations' strongest Bragg peak is over half a perfect crystal's. Glassy ones have 0.15 to 0.4 of it, and some lie between.", "The hybrid's gaps of these glasses can miss those of real films by about 2 eV either way. Silica's is 9.9 eV against a measured 8.9 (Afanas'ev and Stesmans, 2000)."], "caution": "Some of these results are doubtful; see the notes after them.", "this_stack": {"electron_barrier_ev": 2.815, "hole_barrier_ev": 3.248, "r2scan_gap_at_one_k_point_ev": 0.898}, "mean_of_all_stacks": {"electron_barrier_ev": 2.951, "hole_barrier_ev": 3.113, "percent_with_a_gap": 100.0}, "partly_crystallised": false, "strongest_bragg_peak_of_the_cations": 0.161, "mean_atom_of_the_channel_faces": {"bonds_to_insulator_anions": 2.5, "bonds_to_insulator_cations": 0.375, "bonds_along_the_face": 0.0, "share_with_under_four_bonds": 0.0}, "largest_force_left_ev_angstrom": 0.026, "quench_ps": 14.1, "structure_from_learned_potential": {"lattice_angstrom": [[13.113, 0.0, 0.0], [0.0, 13.113, 0.0], [0.0, 0.0, 33.09]], "sites_fractional": [["In", 0.9959, 0.99, 0.4716], ["In", 0.2058, 0.1963, 0.5009], ["In", 0.0122, 0.5097, 0.5024], ["In", 0.2025, 0.7187, 0.4916], ["In", 0.4697, 0.9548, 0.4986], ["In", 0.7266, 0.2539, 0.5217], ["In", 0.5277, 0.5561, 0.5003], ["In", 0.735, 0.7479, 0.4854], ["Sb", 0.1269, 0.3675, 0.4516], ["Sb", 0.367, 0.1114, 0.4514], ["Sb", 0.1253, 0.8565, 0.432], ["Sb", 0.3707, 0.6297, 0.4467], ["Sb", 0.6265, 0.3783, 0.4568], ["Sb", 0.8554, 0.1389, 0.4505], ["Sb", 0.6201, 0.8845, 0.4403], ["Sb", 0.8647, 0.6053, 0.4458], ["In", 0.993, 0.2473, 0.3991], ["In", 0.252, 0.9996, 0.3944], ["In", 0.9833, 0.7325, 0.3942], ["In", 0.25, 0.4962, 0.3979], ["In", 0.501, 0.2505, 0.4018], ["In", 0.7563, 0.008, 0.3955], ["In", 0.4976, 0.749, 0.3955], ["In", 0.739, 0.4862, 0.3962], ["Sb", 0.125, 0.125, 0.3467], ["Sb", 0.375, 0.375, 0.3467], ["Sb", 0.125, 0.625, 0.3467], ["Sb", 0.375, 0.875, 0.3467], ["Sb", 0.625, 0.125, 0.3467], ["Sb", 0.875, 0.375, 0.3467], ["Sb", 0.625, 0.625, 0.3467], ["Sb", 0.875, 0.875, 0.3467], ["In", 0.0, 0.0, 0.2972], ["In", 0.25, 0.25, 0.2972], ["In", 0.0, 0.5, 0.2972], ["In", 0.25, 0.75, 0.2972], ["In", 0.5, 0.0, 0.2972], ["In", 0.75, 0.25, 0.2972], ["In", 0.5, 0.5, 0.2972], ["In", 0.75, 0.75, 0.2972], ["Sb", 0.125, 0.375, 0.2477], ["Sb", 0.375, 0.125, 0.2477], ["Sb", 0.125, 0.875, 0.2477], ["Sb", 0.375, 0.625, 0.2477], ["Sb", 0.625, 0.375, 0.2477], ["Sb", 0.875, 0.125, 0.2477], ["Sb", 0.625, 0.875, 0.2477], ["Sb", 0.875, 0.625, 0.2477], ["In", 0.0, 0.25, 0.1981], ["In", 0.25, 0.0, 0.1981], ["In", 0.0, 0.75, 0.1981], ["In", 0.25, 0.5, 0.1981], ["In", 0.5, 0.25, 0.1981], ["In", 0.75, 0.0, 0.1981], ["In", 0.5, 0.75, 0.1981], ["In", 0.75, 0.5, 0.1981], ["Sb", 0.125, 0.125, 0.1486], ["Sb", 0.375, 0.375, 0.1486], ["Sb", 0.125, 0.625, 0.1486], ["Sb", 0.375, 0.875, 0.1486], ["Sb", 0.625, 0.125, 0.1486], ["Sb", 0.875, 0.375, 0.1486], ["Sb", 0.625, 0.625, 0.1486], ["Sb", 0.875, 0.875, 0.1486], ["In", 0.0065, 0.0015, 0.0967], ["In", 0.258, 0.2422, 0.0951], ["In", 0.0003, 0.5009, 0.0981], ["In", 0.2468, 0.7522, 0.101], ["In", 0.5037, 0.0039, 0.098], ["In", 0.7601, 0.2383, 0.0982], ["In", 0.4974, 0.5038, 0.1012], ["In", 0.7659, 0.7354, 0.0991], ["Sb", 0.1305, 0.3802, 0.0478], ["Sb", 0.4026, 0.1345, 0.0415], ["Sb", 0.1425, 0.8801, 0.0479], ["Sb", 0.3731, 0.6284, 0.0543], ["Sb", 0.6256, 0.3738, 0.0547], ["Sb", 0.8891, 0.1296, 0.0427], ["Sb", 0.6506, 0.882, 0.0556], ["Sb", 0.8746, 0.6095, 0.046], ["In", 0.9822, 0.2963, 0.9932], ["In", 0.3195, 0.9606, 0.0032], ["In", 0.0097, 0.7473, 0.0048], ["In", 0.2408, 0.5238, 0.9986], ["In", 0.5203, 0.2918, 0.9868], ["In", 0.7983, 0.958, 0.0006], ["In", 0.5169, 0.7546, 0.0162], ["In", 0.748, 0.4484, 0.9932], ["O", 0.8806, 0.8337, 0.9789], ["O", 0.5746, 0.6647, 0.9687], ["Zr", 0.4256, 0.3621, 0.7159], ["Zr", 0.097, 0.6538, 0.9233], ["O", 0.5158, 0.047, 0.7148], ["O", 0.0037, 0.4637, 0.5708], ["O", 0.7207, 0.7967, 0.9236], ["O", 0.904, 0.1802, 0.7813], ["Zr", 0.9307, 0.8325, 0.6982], ["Zr", 0.1095, 0.6635, 0.7251], ["Zr", 0.8798, 0.7731, 0.9203], ["O", 0.7473, 0.5481, 0.9449], ["O", 0.6848, 0.5616, 0.7338], ["Zr", 0.8463, 0.0371, 0.8975], ["Zr", 0.5541, 0.7972, 0.6484], ["O", 0.5328, 0.1366, 0.804], ["Al", 0.1958, 0.0529, 0.8396], ["O", 0.1988, 0.2733, 0.6246], ["Al", 0.5998, 0.2734, 0.6471], ["Al", 0.8198, 0.8794, 0.7954], ["Al", 0.8431, 0.2636, 0.6753], ["Zr", 0.458, 0.228, 0.5741], ["O", 0.5583, 0.5881, 0.7929], ["O", 0.6495, 0.7633, 0.5977], ["O", 0.5509, 0.3101, 0.7637], ["O", 0.5312, 0.6541, 0.6755], ["O", 0.3632, 0.4994, 0.8784], ["Zr", 0.7901, 0.5776, 0.6882], ["Al", 0.8193, 0.4415, 0.8284], ["Al", 0.0521, 0.926, 0.9106], ["O", 0.051, 0.4958, 0.9197], ["O", 0.7795, 0.5661, 0.8095], ["Al", 0.124, 0.384, 0.918], ["Al", 0.033, 0.9746, 0.6391], ["Zr", 0.6148, 0.3773, 0.8979], ["Zr", 0.5889, 0.9005, 0.747], ["O", 0.9219, 0.9032, 0.889], ["O", 0.1132, 0.0652, 0.507], ["O", 0.3607, 0.335, 0.7725], ["Zr", 0.6714, 0.6572, 0.9118], ["O", 0.5396, 0.9669, 0.6281], ["O", 0.0823, 0.2536, 0.7205], ["Zr", 0.6128, 0.0376, 0.5763], ["O", 0.6, 0.9136, 0.5412], ["O", 0.3926, 0.7385, 0.8208], ["Zr", 0.5725, 0.0731, 0.8675], ["Zr", 0.4954, 0.8683, 0.9195], ["O", 0.6281, 0.8693, 0.6914], ["O", 0.2087, 0.6812, 0.774], ["Zr", 0.0126, 0.5661, 0.6209], ["O", 0.94, 0.6425, 0.9466], ["Al", 0.9559, 0.1009, 0.819], ["O", 0.0954, 0.6714, 0.5925], ["O", 0.4074, 0.6528, 0.7355], ["Zr", 0.019, 0.395, 0.6955], ["Zr", 0.976, 0.7538, 0.5529], ["Al", 0.03, 0.1331, 0.7046], ["O", 0.8756, 0.3473, 0.7171], ["Zr", 0.6199, 0.4519, 0.7753], ["O", 0.8957, 0.643, 0.5954], ["O", 0.9138, 0.9416, 0.6589], ["O", 0.44, 0.8614, 0.9769], ["O", 0.7397, 0.3661, 0.7932], ["O", 0.2925, 0.6287, 0.5399], ["O", 0.0751, 0.0461, 0.8135], ["O", 0.2587, 0.0176, 0.9532], ["O", 0.5794, 0.3095, 0.5478], ["Zr", 0.3852, 0.895, 0.8323], ["O", 0.0023, 0.6256, 0.7958], ["Zr", 0.2276, 0.25, 0.7536], ["Zr", 0.466, 0.0763, 0.658], ["Al", 0.3425, 0.5385, 0.5751], ["O", 0.1064, 0.08, 0.6677], ["O", 0.5347, 0.016, 0.9211], ["O", 0.0471, 0.7988, 0.738], ["Zr", 0.3717, 0.6336, 0.6742], ["O", 0.1671, 0.3795, 0.7864], ["Zr", 0.2743, 0.442, 0.828], ["O", 0.4625, 0.4961, 0.556], ["Zr", 0.2223, 0.1137, 0.6248], ["O", 0.7425, 0.2066, 0.7407], ["O", 0.0864, 0.8392, 0.814], ["O", 0.0514, 0.8078, 0.9373], ["O", 0.521, 0.2425, 0.691], ["O", 0.1665, 0.3547, 0.8693], ["O", 0.8675, 0.0005, 0.809], ["O", 0.1654, 0.1467, 0.8827], ["Zr", 0.8382, 0.0661, 0.7448], ["Zr", 0.12, 0.7001, 0.8312], ["Zr", 0.5958, 0.1586, 0.7461], ["O", 0.2184, 0.1794, 0.81], ["Zr", 0.48, 0.2801, 0.8207], ["O", 0.5142, 0.481, 0.7269], ["O", 0.7263, 0.2869, 0.6553], ["Zr", 0.7358, 0.6422, 0.5813], ["O", 0.331, 0.0428, 0.8618], ["Zr", 0.4757, 0.5971, 0.8488], ["O", 0.9953, 0.6955, 0.8707], ["Al", 0.2289, 0.2417, 0.8565], ["O", 0.1977, 0.6951, 0.8831], ["Al", 0.0473, 0.1572, 0.9067], ["O", 0.528, 0.3619, 0.619], ["Zr", 0.2692, 0.8695, 0.6744], ["O", 0.0695, 0.0529, 0.5976], ["O", 0.8491, 0.9006, 0.7428], ["O", 0.5646, 0.2379, 0.8725], ["Zr", 0.3263, 0.7615, 0.5712], ["O", 0.6731, 0.509, 0.5646], ["O", 0.2357, 0.4104, 0.9458], ["O", 0.2518, 0.0463, 0.5729], ["O", 0.1142, 0.2828, 0.55], ["O", 0.7182, 0.1167, 0.5514], ["O", 0.9979, 0.8871, 0.5216], ["Zr", 0.686, 0.6964, 0.7987], ["O", 0.7575, 0.4159, 0.877], ["O", 0.0526, 0.2733, 0.9346], ["O", 0.1467, 0.6433, 0.9805], ["Al", 0.4782, 0.6087, 0.94], ["O", 0.0612, 0.5078, 0.7353], ["O", 0.7165, 0.0589, 0.8665], ["Al", 0.5719, 0.4279, 0.5755], ["O", 0.9437, 0.1482, 0.8694], ["O", 0.279, 0.3162, 0.6981], ["O", 0.6861, 0.8595, 0.7951], ["O", 0.555, 0.529, 0.9048], ["O", 0.3487, 0.3015, 0.8518], ["O", 0.0088, 0.0448, 0.9304], ["O", 0.5912, 0.7418, 0.7512], ["O", 0.1206, 0.4552, 0.6545], ["Al", 0.2465, 0.3944, 0.6524], ["O", 0.2356, 0.8156, 0.617], ["O", 0.9289, 0.5043, 0.8532], ["O", 0.656, 0.339, 0.9535], ["O", 0.3765, 0.1781, 0.6238], ["Al", 0.3413, 0.6651, 0.78], ["O", 0.1558, 0.5373, 0.8342], ["O", 0.4772, 0.7045, 0.9021], ["O", 0.6129, 0.6862, 0.5251], ["O", 0.5715, 0.16, 0.6186], ["O", 0.1602, 0.9499, 0.8806], ["Zr", 0.1082, 0.9312, 0.7697], ["O", 0.0331, 0.8571, 0.5963], ["O", 0.8236, 0.7381, 0.5376], ["O", 0.9232, 0.5079, 0.6689], ["O", 0.0554, 0.6635, 0.512], ["O", 0.4645, 0.7889, 0.5954], ["Al", 0.5444, 0.6237, 0.7302], ["O", 0.4061, 0.8066, 0.673], ["O", 0.104, 0.8768, 0.6663], ["O", 0.9491, 0.3041, 0.6425], ["O", 0.3104, 0.1255, 0.7402], ["O", 0.9221, 0.379, 0.7966], ["O", 0.3795, 0.5404, 0.9602], ["O", 0.7855, 0.0419, 0.9489], ["O", 0.4372, 0.93, 0.7725], ["O", 0.2321, 0.7005, 0.6908], ["O", 0.8154, 0.6461, 0.8854], ["Zr", 0.043, 0.4735, 0.7993], ["Al", 0.8952, 0.6412, 0.8354], ["O", 0.3194, 0.0117, 0.6577], ["O", 0.2535, 0.9679, 0.8009], ["O", 0.8387, 0.7549, 0.8132], ["O", 0.43, 0.8128, 0.5235], ["O", 0.865, 0.2948, 0.5489], ["O", 0.8962, 0.1467, 0.6937], ["Al", 0.277, 0.9812, 0.9051], ["O", 0.5459, 0.4196, 0.8334], ["O", 0.0379, 0.6893, 0.6669], ["O", 0.6859, 0.028, 0.7531], ["Al", 0.8382, 0.2959, 0.7661], ["O", 0.8375, 0.713, 0.6988], ["Al", 0.1065, 0.773, 0.6291], ["O", 0.522, 0.923, 0.8531], ["Al", 0.3279, 0.0012, 0.7561], ["Zr", 0.8877, 0.5116, 0.9161], ["Zr", 0.9805, 0.315, 0.5812], ["O", 0.4571, 0.3484, 0.934], ["O", 0.3652, 0.5479, 0.8044], ["Al", 0.5528, 0.7905, 0.5542], ["O", 0.4919, 0.0963, 0.5471], ["O", 0.2139, 0.835, 0.5366], ["Al", 0.2254, 0.3209, 0.5757], ["O", 0.885, 0.4028, 0.9648], ["O", 0.7209, 0.5921, 0.6387], ["Zr", 0.128, 0.9632, 0.5529], ["O", 0.3496, 0.6311, 0.6134], ["O", 0.358, 0.873, 0.8967], ["Al", 0.3584, 0.4361, 0.926], ["O", 0.3219, 0.2649, 0.5465], ["O", 0.3475, 0.4775, 0.6746], ["O", 0.2717, 0.436, 0.5955], ["O", 0.2382, 0.9213, 0.7305], ["O", 0.6203, 0.681, 0.8527], ["O", 0.008, 0.029, 0.7384]]}, "structure_after_r2scan": {"lattice_angstrom": [[13.113, 0.0, 0.0], [0.0, 13.113, 0.0], [0.0, 0.0, 33.09]], "sites_fractional": [["In", 0.991, 0.9935, 0.4713], ["In", 0.1965, 0.2029, 0.4994], ["In", 0.0021, 0.5127, 0.5038], ["In", 0.1931, 0.7223, 0.4914], ["In", 0.4638, 0.9586, 0.4985], ["In", 0.7146, 0.2596, 0.521], ["In", 0.5222, 0.5578, 0.5014], ["In", 0.7254, 0.7518, 0.4853], ["Sb", 0.1204, 0.3745, 0.4519], ["Sb", 0.3602, 0.1127, 0.4519], ["Sb", 0.1182, 0.8594, 0.4313], ["Sb", 0.3668, 0.634, 0.4478], ["Sb", 0.6186, 0.3817, 0.4567], ["Sb", 0.8509, 0.1417, 0.4507], ["Sb", 0.6148, 0.8899, 0.44], ["Sb", 0.8567, 0.6068, 0.447], ["In", 0.9922, 0.2477, 0.3993], ["In", 0.2509, 0.9987, 0.3943], ["In", 0.98, 0.7298, 0.394], ["In", 0.2514, 0.4975, 0.3985], ["In", 0.4967, 0.2482, 0.4023], ["In", 0.7566, 0.0086, 0.3952], ["In", 0.4964, 0.7483, 0.3956], ["In", 0.7366, 0.4838, 0.3962], ["Sb", 0.125, 0.125, 0.3467], ["Sb", 0.375, 0.375, 0.3467], ["Sb", 0.125, 0.625, 0.3467], ["Sb", 0.375, 0.875, 0.3467], ["Sb", 0.625, 0.125, 0.3467], ["Sb", 0.875, 0.375, 0.3467], ["Sb", 0.625, 0.625, 0.3467], ["Sb", 0.875, 0.875, 0.3467], ["In", 0.0, 0.0, 0.2972], ["In", 0.25, 0.25, 0.2972], ["In", 0.0, 0.5, 0.2972], ["In", 0.25, 0.75, 0.2972], ["In", 0.5, 0.0, 0.2972], ["In", 0.75, 0.25, 0.2972], ["In", 0.5, 0.5, 0.2972], ["In", 0.75, 0.75, 0.2972], ["Sb", 0.125, 0.375, 0.2477], ["Sb", 0.375, 0.125, 0.2477], ["Sb", 0.125, 0.875, 0.2477], ["Sb", 0.375, 0.625, 0.2477], ["Sb", 0.625, 0.375, 0.2477], ["Sb", 0.875, 0.125, 0.2477], ["Sb", 0.625, 0.875, 0.2477], ["Sb", 0.875, 0.625, 0.2477], ["In", 0.0, 0.25, 0.1981], ["In", 0.25, 0.0, 0.1981], ["In", 0.0, 0.75, 0.1981], ["In", 0.25, 0.5, 0.1981], ["In", 0.5, 0.25, 0.1981], ["In", 0.75, 0.0, 0.1981], ["In", 0.5, 0.75, 0.1981], ["In", 0.75, 0.5, 0.1981], ["Sb", 0.125, 0.125, 0.1486], ["Sb", 0.375, 0.375, 0.1486], ["Sb", 0.125, 0.625, 0.1486], ["Sb", 0.375, 0.875, 0.1486], ["Sb", 0.625, 0.125, 0.1486], ["Sb", 0.875, 0.375, 0.1486], ["Sb", 0.625, 0.625, 0.1486], ["Sb", 0.875, 0.875, 0.1486], ["In", 0.0048, 0.0044, 0.0964], ["In", 0.2524, 0.2471, 0.0946], ["In", 0.9957, 0.5048, 0.0981], ["In", 0.2412, 0.7576, 0.1012], ["In", 0.5004, 0.0077, 0.0979], ["In", 0.7544, 0.2429, 0.098], ["In", 0.4927, 0.508, 0.1013], ["In", 0.7603, 0.7401, 0.0993], ["Sb", 0.1222, 0.3836, 0.0464], ["Sb", 0.3956, 0.1376, 0.041], ["Sb", 0.1337, 0.88, 0.0463], ["Sb", 0.365, 0.6308, 0.0541], ["Sb", 0.6136, 0.3734, 0.0539], ["Sb", 0.8844, 0.1345, 0.0427], ["Sb", 0.6429, 0.8837, 0.0546], ["Sb", 0.8638, 0.6101, 0.0458], ["In", 0.9692, 0.3025, 0.9929], ["In", 0.3081, 0.9652, 0.0032], ["In", 0.9942, 0.7502, 0.0043], ["In", 0.2277, 0.5315, 0.9982], ["In", 0.506, 0.2925, 0.9856], ["In", 0.7885, 0.9677, 0.001], ["In", 0.5065, 0.7584, 0.0158], ["In", 0.7318, 0.45, 0.9923], ["O", 0.8647, 0.8393, 0.979], ["O", 0.5604, 0.6667, 0.9685], ["Zr", 0.4113, 0.3666, 0.7147], ["Zr", 0.0819, 0.6626, 0.9229], ["O", 0.501, 0.0523, 0.7145], ["O", 0.9932, 0.4666, 0.5708], ["O", 0.7019, 0.8021, 0.9235], ["O", 0.8883, 0.186, 0.7813], ["Zr", 0.9148, 0.8373, 0.6969], ["Zr", 0.0945, 0.6688, 0.7243], ["Zr", 0.8619, 0.7797, 0.9211], ["O", 0.7317, 0.5518, 0.9447], ["O", 0.6704, 0.5703, 0.7346], ["Zr", 0.8305, 0.0446, 0.8975], ["Zr", 0.542, 0.8013, 0.6482], ["O", 0.5159, 0.1417, 0.8034], ["Al", 0.1798, 0.0588, 0.8396], ["O", 0.1861, 0.2767, 0.6243], ["Al", 0.5864, 0.2763, 0.6467], ["Al", 0.8052, 0.8843, 0.7947], ["Al", 0.8305, 0.2692, 0.6747], ["Zr", 0.4456, 0.2284, 0.5734], ["O", 0.5423, 0.5935, 0.7923], ["O", 0.6391, 0.7657, 0.5985], ["O", 0.5355, 0.3142, 0.7634], ["O", 0.5181, 0.6584, 0.6758], ["O", 0.3475, 0.5065, 0.8779], ["Zr", 0.7742, 0.5826, 0.6876], ["Al", 0.803, 0.4468, 0.8284], ["Al", 0.0352, 0.9324, 0.9106], ["O", 0.0355, 0.5037, 0.9202], ["O", 0.766, 0.5724, 0.8102], ["Al", 0.1075, 0.3915, 0.9176], ["Al", 0.0198, 0.9788, 0.6381], ["Zr", 0.5971, 0.3819, 0.8972], ["Zr", 0.5728, 0.9058, 0.7471], ["O", 0.9041, 0.9092, 0.8896], ["O", 0.1084, 0.0685, 0.5066], ["O", 0.3465, 0.3382, 0.7711], ["Zr", 0.6551, 0.6616, 0.9116], ["O", 0.5267, 0.9687, 0.6279], ["O", 0.0673, 0.2587, 0.7201], ["Zr", 0.6048, 0.0405, 0.5766], ["O", 0.5919, 0.9165, 0.5417], ["O", 0.3775, 0.7444, 0.8206], ["Zr", 0.5577, 0.0797, 0.867], ["Zr", 0.4825, 0.8741, 0.9193], ["O", 0.6128, 0.8751, 0.6918], ["O", 0.1923, 0.6893, 0.7737], ["Zr", 0.9978, 0.5699, 0.6206], ["O", 0.9251, 0.6503, 0.9473], ["Al", 0.9403, 0.1067, 0.8188], ["O", 0.0804, 0.6756, 0.5928], ["O", 0.3913, 0.6573, 0.7353], ["Zr", 0.0052, 0.4012, 0.6959], ["Zr", 0.9647, 0.7584, 0.5521], ["Al", 0.0153, 0.1381, 0.7042], ["O", 0.8615, 0.3517, 0.7168], ["Zr", 0.6027, 0.4567, 0.7751], ["O", 0.8817, 0.6437, 0.5944], ["O", 0.8999, 0.9472, 0.6579], ["O", 0.4296, 0.8659, 0.9765], ["O", 0.7242, 0.3732, 0.7922], ["O", 0.2797, 0.6331, 0.5401], ["O", 0.0591, 0.051, 0.8136], ["O", 0.2482, 0.0229, 0.9531], ["O", 0.5649, 0.3112, 0.5473], ["Zr", 0.3695, 0.9013, 0.8322], ["O", 0.9843, 0.6293, 0.7964], ["Zr", 0.212, 0.2558, 0.7535], ["Zr", 0.4531, 0.0778, 0.6575], ["Al", 0.3296, 0.5417, 0.5748], ["O", 0.0917, 0.0847, 0.6673], ["O", 0.5223, 0.0213, 0.9205], ["O", 0.0301, 0.803, 0.7374], ["Zr", 0.3587, 0.6372, 0.6738], ["O", 0.1528, 0.386, 0.7863], ["Zr", 0.2584, 0.4506, 0.8281], ["O", 0.4488, 0.4985, 0.5554], ["Zr", 0.2095, 0.1169, 0.6253], ["O", 0.7276, 0.2117, 0.7413], ["O", 0.067, 0.8454, 0.814], ["O", 0.0357, 0.8148, 0.9374], ["O", 0.5082, 0.2475, 0.6906], ["O", 0.1469, 0.3624, 0.8685], ["O", 0.8526, 0.006, 0.808], ["O", 0.1493, 0.1538, 0.8822], ["Zr", 0.8226, 0.0719, 0.7447], ["Zr", 0.1016, 0.7066, 0.8307], ["Zr", 0.5807, 0.1637, 0.7458], ["O", 0.2025, 0.1853, 0.8097], ["Zr", 0.4616, 0.285, 0.8195], ["O", 0.4998, 0.4861, 0.7268], ["O", 0.7129, 0.2898, 0.6551], ["Zr", 0.7228, 0.6444, 0.5804], ["O", 0.3143, 0.0465, 0.8616], ["Zr", 0.4602, 0.6046, 0.8482], ["O", 0.979, 0.7005, 0.8708], ["Al", 0.2102, 0.2499, 0.8557], ["O", 0.1812, 0.7041, 0.8819], ["Al", 0.0318, 0.1639, 0.9065], ["O", 0.5148, 0.3643, 0.6186], ["Zr", 0.2557, 0.8726, 0.6746], ["O", 0.0585, 0.0574, 0.597], ["O", 0.8343, 0.9059, 0.7421], ["O", 0.5458, 0.2432, 0.8717], ["Zr", 0.315, 0.7652, 0.5711], ["O", 0.6568, 0.5118, 0.5621], ["O", 0.2196, 0.4171, 0.9448], ["O", 0.2428, 0.0441, 0.5749], ["O", 0.1018, 0.2844, 0.5498], ["O", 0.7056, 0.1228, 0.5507], ["O", 0.9887, 0.8902, 0.5209], ["Zr", 0.6715, 0.7015, 0.7979], ["O", 0.7381, 0.4199, 0.8759], ["O", 0.037, 0.2801, 0.9342], ["O", 0.1335, 0.6505, 0.9797], ["Al", 0.4627, 0.6145, 0.9395], ["O", 0.0471, 0.5138, 0.7359], ["O", 0.7022, 0.0676, 0.8659], ["Al", 0.5572, 0.4294, 0.5749], ["O", 0.9283, 0.1548, 0.8691], ["O", 0.2651, 0.3208, 0.6976], ["O", 0.6718, 0.8645, 0.7945], ["O", 0.5387, 0.5349, 0.9042], ["O", 0.3302, 0.309, 0.851], ["O", 0.9928, 0.0516, 0.9302], ["O", 0.5735, 0.7478, 0.7516], ["O", 0.1067, 0.4591, 0.6547], ["Al", 0.2325, 0.3983, 0.6518], ["O", 0.2234, 0.8163, 0.6174], ["O", 0.9126, 0.5084, 0.8541], ["O", 0.6405, 0.3406, 0.9521], ["O", 0.3639, 0.1801, 0.6236], ["Al", 0.3247, 0.6721, 0.7796], ["O", 0.1399, 0.5443, 0.8341], ["O", 0.4654, 0.7111, 0.9019], ["O", 0.6039, 0.6905, 0.5256], ["O", 0.5597, 0.162, 0.6187], ["O", 0.144, 0.9561, 0.8812], ["Zr", 0.0912, 0.936, 0.7695], ["O", 0.0211, 0.862, 0.596], ["O", 0.812, 0.744, 0.5378], ["O", 0.9097, 0.5147, 0.6697], ["O", 0.0451, 0.6675, 0.512], ["O", 0.4541, 0.789, 0.5954], ["Al", 0.5288, 0.6291, 0.7306], ["O", 0.3926, 0.8098, 0.6723], ["O", 0.0911, 0.8818, 0.6658], ["O", 0.9366, 0.3102, 0.6426], ["O", 0.2902, 0.1288, 0.74], ["O", 0.9059, 0.3844, 0.7968], ["O", 0.363, 0.5477, 0.9591], ["O", 0.7698, 0.0486, 0.9487], ["O", 0.4199, 0.935, 0.7721], ["O", 0.2179, 0.7027, 0.6901], ["O", 0.8, 0.6522, 0.886], ["Zr", 0.0271, 0.4783, 0.8], ["Al", 0.878, 0.6462, 0.8357], ["O", 0.3059, 0.0148, 0.6586], ["O", 0.2364, 0.9722, 0.8009], ["O", 0.8232, 0.7605, 0.8132], ["O", 0.4206, 0.8186, 0.5238], ["O", 0.8532, 0.2986, 0.549], ["O", 0.8818, 0.1518, 0.6934], ["Al", 0.2621, 0.9844, 0.9051], ["O", 0.5275, 0.4238, 0.8326], ["O", 0.0222, 0.6957, 0.6666], ["O", 0.6706, 0.033, 0.7523], ["Al", 0.8227, 0.3015, 0.7658], ["O", 0.8183, 0.7206, 0.6955], ["Al", 0.093, 0.7773, 0.6289], ["O", 0.5069, 0.9303, 0.852], ["Al", 0.31, 0.0051, 0.756], ["Zr", 0.8735, 0.5187, 0.9167], ["Zr", 0.9691, 0.3168, 0.5811], ["O", 0.4417, 0.356, 0.934], ["O", 0.3487, 0.5551, 0.8039], ["Al", 0.5425, 0.7944, 0.5544], ["O", 0.4819, 0.097, 0.5473], ["O", 0.2042, 0.8388, 0.5365], ["Al", 0.213, 0.3234, 0.5753], ["O", 0.8705, 0.4075, 0.9643], ["O", 0.7075, 0.5896, 0.6372], ["Zr", 0.1192, 0.9672, 0.5528], ["O", 0.3382, 0.6338, 0.6131], ["O", 0.3442, 0.8775, 0.8966], ["Al", 0.3423, 0.4425, 0.9255], ["O", 0.3093, 0.2658, 0.5463], ["O", 0.3346, 0.4808, 0.6739], ["O", 0.2583, 0.4392, 0.5951], ["O", 0.2218, 0.9235, 0.7306], ["O", 0.6061, 0.6842, 0.852], ["O", 0.9933, 0.0348, 0.7381]]}, "definitions": "The barrier for holes is the channel's valence edge less the insulator's, and that for electrons is the insulator's conduction edge less the channel's. By our own rule, the glass's valence edge passes over one filled level for every 20 anions, which in oxides usually puts it 0.2 to 0.7 eV under the highest, and with nitrogen can put it further. Its conduction edge passes over up to as many empty levels that are spread over fewer than ten atoms.", "notes_on_the_results": {"caveats": ["The channel has next to no gap in this calculation, and any that the real one has would lower the barrier for electrons."]}, "run_times": ["r²SCAN and HSE06 on the channel's crystal in our DFT code (8 atoms): 59 s on 16 vCPUs (AMD EPYC).", "melt, quench and vibrations of the glass with PET-MAD, 6 runs (112 atoms): 2,454 to 3,212 s each on 4 vCPUs (AMD EPYC).", "r²SCAN relaxation of the glass in our DFT code, 6 runs (112 atoms): 98 to 473 s each on 16 vCPUs (AMD EPYC, Intel Xeon).", "levels of the glass in our DFT code, once with HSE06 and twice with dielectric-dependent PBE0, 6 runs (112 atoms): 279 to 484 s each on 16 vCPUs (AMD EPYC, Intel Xeon).", "melt and quench of the insulator on the channel with PET-MAD, 10 runs (282 atoms): 693 to 4,387 s each on 16 vCPUs (AMD EPYC, Intel Xeon).", "r²SCAN relaxation of the stack in our DFT code, 10 runs (282 atoms): 493 to 1,653 s each on 16 vCPUs (AMD EPYC, Intel Xeon)."]}